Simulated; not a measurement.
{"material": "amorphous Sb₃₅Se₆₅", "family": "infrared chalcogenide glasses", "design": {"base": "Se", "second": "Sb", "second_percent": 35, "third": null, "third_percent": 0, "fourth": null, "fourth_percent": 0}, "nominal_atomic_percent": {"Sb": 35.0, "Se": 65.0}, "method": "One cell of this glass. A learned potential (a NEP) made a melt of about 99 atoms at 1400 K. The DFT code then cooled it on r²SCAN+rVV10's own forces, from 1200 to 300 K at 14 K/ps under 0.3 GPa, at Γ, with large-core PAW datasets, a cutoff of 300 eV, a smearing of 0.15 eV, steps of 10 fs and a loose convergence of the electrons. It then relaxed the atoms and the volume at 0 K, with its usual datasets. One cell's values scatter about the glass's. The load was chosen to bring six trial glasses near their measured densities when a learned potential cooled them. So fast a quench leaves more disorder than a real glass has, and the composition may really crystallise or unmix. The DFT code calculated the cells in r²SCAN+rVV10 at Γ, without spin. A cell counts as relaxed if no force is over 0.15 eV/Å. A learned potential proposes how the ions follow a strain or a field, and directions in which it slides are pinned. That can leave one cell's modulus a fifth too high. The moduli are Voigt's averages, an upper bound. Neighbours are counted within 0.4 Å of the sum of their covalent radii but not across four-membered rings, and their means are over the atoms. The mean bond length averages each kind of bond's median. The formation energy is from the elements' crystals, in the same build and at the same cutoff but on their own k-meshes, with no correction. The electrons' responses are plain r²SCAN's. ε∞ and the Born charges are by perturbation theory, on a shifted 2×2×2 mesh. The spectrum is the DFT code's, of independent electrons on a 2×2×2 mesh, with the empty bands raised by HSE06's shift. Tauc's line is fitted where α is 100,000 to 400,000 per cm. The index is at 1550 nm, from that spectrum alone. The index leaves out the defects' absorption, below the Tauc gap or under 0.25 eV in r²SCAN. From that cut up to the foot of the range of Tauc's fit, or to 0.2 eV above the cut if that is higher, ε₂ is capped by a curve of Tauc's form, (1 − cut/E)², which is scaled to meet the spectrum there, so that ε₂ falls to zero with no step. That shape is a choice. The cut, and the share of ε₂ that the cap keeps, are the whole glass's. A nearly gapless cell's index can be a fifth from the others'. In plain r²SCAN this cell's gap is 1.37 eV at Γ, but 1.19 eV on the spectrum's mesh, so a gap at Γ overstates its band gap.", "check_against_measurements": "None of these values has been checked against measurements.", "atoms_in_the_cell": {"Sb": 34, "Se": 63}, "density_g_per_cm3": 5.045, "youngs_modulus_gpa": null, "mean_coordination": 2.371, "mean_bond_length_angstrom": 2.605, "formation_energy_ev_per_atom": -0.157, "static_dielectric_constant": 19.271, "refractive_index": 3.103, "tauc_gap_ev": 1.454, "bulk_modulus_gpa": null, "shear_modulus_gpa": null, "electronic_dielectric_constant": 9.687, "hse06_gap_between_levels_at_gamma_ev": 1.804, "failures": [], "structure_relaxed_by_dft": {"cubic_cell_side_angstrom": 14.423, "positions_angstrom": {"Sb": [[5.684, 6.333, 2.893], [0.321, 0.273, 12.132], [12.676, 9.235, 2.228], [3.574, 2.251, 4.565], [7.618, 5.987, 10.038], [3.482, 11.385, 5.598], [10.271, 12.396, 2.397], [10.159, 2.57, 7.837], [11.269, 6.929, 12.819], [9.635, 11.204, 11.141], [1.07, 6.796, 0.916], [9.232, 14.316, 5.489], [12.181, 2.99, 12.879], [1.158, 0.03, 2.005], [11.433, 6.773, 5.088], [11.31, 8.321, 8.839], [13.104, 11.394, 11.906], [8.078, 3.179, 2.811], [3.982, 5.391, 6.663], [2.214, 7.803, 11.116], [7.941, 8.802, 7.201], [6.991, 8.923, 13.003], [0.486, 7.583, 5.636], [3.628, 9.894, 0.068], [13.63, 12.912, 8.281], [9.194, 0.135, 14.316], [6.817, 11.914, 3.684], [6.388, 12.835, 12.118], [2.988, 12.015, 9.891], [13.3, 3.423, 5.224], [6.245, 3.281, 12.503], [13.76, 5.228, 10.065], [10.472, 5.626, 1.475], [5.655, 0.077, 7.113]], "Se": [[11.375, 11.877, 4.684], [8.096, 7.015, 3.534], [0.222, 11.854, 6.045], [2.809, 5.4, 10.204], [14.213, 8.883, 0.152], [8.865, 10.336, 3.109], [14.088, 7.541, 11.343], [10.524, 8.21, 1.04], [12.814, 5.418, 6.838], [12.637, 8.887, 6.026], [9.864, 2.424, 1.057], [3.644, 2.881, 12.359], [1.154, 9.46, 3.867], [3.475, 0.765, 13.394], [12.67, 4.978, 0.093], [2.958, 6.806, 13.468], [12.421, 13.765, 11.113], [1.734, 8.73, 7.714], [8.4, 0.314, 11.868], [7.399, 11.734, 9.997], [6.377, 4.236, 8.586], [7.143, 2.573, 10.105], [3.8, 2.084, 7.117], [6.149, 4.245, 1.412], [4.513, 13.698, 4.889], [3.704, 8.033, 6.608], [11.236, 5.277, 10.652], [13.345, 13.231, 4.67], [0.102, 3.577, 11.933], [2.655, 8.133, 2.635], [6.962, 0.838, 2.95], [12.597, 2.524, 8.902], [4.263, 12.289, 1.027], [5.902, 8.893, 0.938], [9.736, 8.546, 11.032], [9.067, 5.761, 13.646], [0.924, 12.251, 12.94], [9.534, 6.754, 7.585], [4.678, 11.442, 7.945], [13.219, 6.398, 3.175], [7.67, 12.332, 6.157], [8.568, 11.007, 13.554], [6.742, 0.324, 0.65], [4.487, 14.003, 10.638], [1.501, 13.948, 8.977], [12.114, 11.545, 0.877], [6.812, 5.79, 5.228], [13.406, 1.128, 14.281], [6.413, 8.136, 9.209], [13.801, 10.586, 9.458], [1.202, 1.109, 4.375], [10.747, 2.842, 5.282], [10.099, 14.406, 7.921], [3.174, 1.462, 1.278], [5.383, 9.939, 4.463], [7.357, 1.746, 5.913], [2.575, 4.717, 4.578], [1.864, 5.05, 8.078], [2.433, 12.145, 2.507], [9.961, 10.396, 7.993], [5.799, 5.777, 11.968], [4.856, 10.183, 12.115], [13.999, 1.823, 7.153]]}}, "notes_on_the_results": {"why_null": "Values of youngs_modulus_gpa, bulk_modulus_gpa and shear_modulus_gpa that aren't known to be sound are left out."}, "run_times": ["melt and quench on a learned NEP in LAMMPS, and an anneal on PET-MAD-S 1.6, of which only 4 hot melts are used here, 6 runs (97 to 102 atoms): 895 to 1,248 s each on 4 vCPUs (AMD EPYC).", "r²SCAN+rVV10 dynamics in the DFT code, for one of a quench's four stages, 16 runs (97 to 102 atoms): 2,012 to 8,867 s each on 16 vCPUs (AMD EPYC, Intel Xeon).", "r²SCAN+rVV10 relaxation, 4 runs (97 to 102 atoms): 119 to 340 s each on 8 vCPUs (Intel Xeon).", "r²SCAN+rVV10 elastic constants in the DFT code, with the ions' moves proposed by the learned potential PET-MAD-S 1.6, 4 runs (97 to 102 atoms): 197 to 415 s each on 16 vCPUs (AMD EPYC, Intel Xeon).", "r²SCAN optical spectrum and HSE06 levels in the DFT code, 4 runs (97 to 102 atoms): 212 to 313 s each on 16 vCPUs (AMD EPYC, Intel Xeon).", "r²SCAN response to a field in the DFT code, 4 runs (97 to 102 atoms): 443 to 1,231 s each on 16 vCPUs (AMD EPYC, Intel Xeon).", "r²SCAN+rVV10 force constants in the DFT code, along moves proposed by the learned potential PET-MAD-S 1.6, 4 runs (97 to 102 atoms): 129 to 328 s each on 16 vCPUs (AMD EPYC, Intel Xeon)."]}